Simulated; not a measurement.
{"formula": "Ga3AlAs4", "space_group": "P-43m", "property": "a calculation that gave no result", "of": {"calculation": "a search for hops corrected by DFT", "settings": {"ion": "Al", "by": "vacancy", "directions": 1}}, "method": {"name": "a search for hops corrected by DFT, for the crystal as relaxed in r²SCAN", "program": "UPET 0.3.1, and the DFT code"}, "notes": ["The remaining notes are on the crystal's structure and ground state.", "The gap in r²SCAN is typically 20 to 30% too narrow, by our tests."], "structure": {"cell": {"a": 5.671}, "sites": [["Ga", "3c", 0, 0.5, 0.5], ["Al", "1a", 0, 0, 0], ["As", "4e", 0.2498, 0.2498, 0.2498]], "relaxed_in": "r²SCAN", "starting_structure": "an ordered model of a disordered alloy, made by putting other elements into a structure from the Materials Project or the Crystallography Open Database and relaxing it with the learned potential PET-OMat"}, "ground_state": {"method": "r²SCAN", "program": "dft", "energy_above_hull_meV_per_atom": 3, "magnetic_order": "none"}, "notes_on_the_results": {"notes": ["No barrier is given for Al by vacancies, since DFT didn't settle the saddle in 10 steps from the learned potential's structure. The search ran in the learned potential PET-OMat, in a supercell of 64 atoms that repeats every 11.3 Å, with the crystal's lattice held. The vacancy is made by removing Al³⁺, against a uniform background charge. A real vacancy may take a lower charge than that. Energies are counted from the vacancy's lowest form, and the potential's values, with the same correction for the cell's size, are in brackets. Those come from structures that the potential relaxed and DFT didn't. The hop calculated in r²SCAN is one of 5.67 Å along ⟨100⟩, with its saddle at 3.56 eV (2.76). DFT's steps broke off before they had settled the saddle at 3.56 eV, so that energy is only the last step's, and is no result. The potential's own energies, on structures that it relaxed and DFT didn't, give 2.76 eV. Taken as they stand, DFT's give a path in all three directions at 3.56 eV, which includes −0.20 eV for the cell's size, from structures that the potential relaxed and DFT didn't. That figure comes from a run that broke down, so it is no result. Within one search, any second potential only recalculates the energies, with no atom moved, and its figures aren't given here."]}, "run_times": {"this_calculation": ["The learned potential PET-MAD, relaxations and nudged elastic bands for a vacancy's hops (63 atoms, at least 1 path, minima and saddles relaxed again with 255 atoms): 5.4 min on 16 vCPUs (Intel Xeon).", "The learned potential PET-OMat, relaxations and nudged elastic bands for a vacancy's hops (63 atoms, at least 2 paths, minima and saddles relaxed again with 255 atoms): 2.0 min on 16 vCPUs (AMD EPYC).", "The learned potential PET-OMat, finite-difference Hessian to precondition DFT's steps, 2 runs (63 atoms): 35 to 39 s each on 4 vCPUs (AMD EPYC).", "r²SCAN single point, 14 runs (63 atoms, 1 k-point, charged cell): 23 to 42 s each on 4 vCPUs, summing to 7.6 min.", "Together these used 2.6 vCPU-hours."]}}